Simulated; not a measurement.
{"reaction": "BH3(PH3) → BH3 + PH3", "what": "Loss of PH3 from trihydrido(phosphine)boron as a neutral molecule, in the gas", "ligands": {"PH3": "phosphine"}, "about": "Each species is calculated as one uncharged molecule in vacuum, in its lowest form found, whatever its form in a real solid, liquid or vapour. Molecules are chosen to fill series, and some have never been made.", "series": ["Loss of PH3 from MH3(PH3) as a neutral molecule, in the gas", "Loss of L from BH3L as a neutral molecule, in the gas", "Loss of PH3 from B(PH3)Z3 as a neutral molecule, in the gas"], "method": {"program": "Our DFT code, in Gaussian basis sets, with all electrons and scalar relativity (X2C).", "structures": "Shapes, conformers and spins were searched with the learned potential OrbMol-v2. The lowest few of each spin were then relaxed in PBE0-D3(BJ), which also gave the harmonic vibrations. That used x2c-TZVPPall on C and H, and the energies' basis on other atoms.", "energies": "Single points on those structures, each with a search for lower electronic states, in x2c-TZVPPall (quadruple zeta from K on) with added diffuse functions, and with no counterpoise correction. Open shells are unrestricted, and so is a singlet where that lowers it. Each species has the spin that is lowest in ωB97M-V, which is the main method. ωB97M(2) is a double hybrid.", "CCSD(T)": "On restricted Hartree–Fock orbitals, in x2c-TZVPPall, plus MP2's change on going to x2c-QZVPPall with added diffuse functions. Hf to Hg instead have cc-pwCVTZ-PP and cc-pwCVQZ-PP, with core potentials. The valence is correlated, with any shells just under it, and the rest is frozen. It isn't extrapolated to a complete basis.", "ωB97M-V in PySCF": "A repeat in a second code, PySCF, on the same structures, in def2-TZVPPD, which has core potentials beyond Kr and otherwise no relativity.", "thermal_terms": "An ideal gas at 1 bar, of rigid rotors with PBE0-D3(BJ)'s unscaled harmonic vibrations. The entropy of modes under about 100 cm⁻¹ is damped by Grimme's formula. Only one conformer counts, so entropies and free energies of floppy molecules are rough. All the methods share these terms, and the spin–orbit shift.", "charges_and_bond_orders": "Intrinsic charges and spin populations come from our DFT code's own form of intrinsic atomic orbitals, and bond orders are Wiberg–Mayer indices in similar orbitals.", "spin_orbit_coupling": "Only degenerate radicals' first-order lowering is counted, from their PBE0 orbitals, or for a free atom from our DFT code's built-in PBE atom."}, "check_against_measurements": "On 25 measured binding enthalpies of neutral ligands (mostly CO on transition metals, and amines and ethers on group 13), ωB97M-V is off by a mean of 13 kJ/mol (12%), and misses the marks that were set beforehand. Its changes between like molecules are 52% off, and 23 of the 27 clear ones have the right sign. The other methods' mean errors are PBE0-D3(BJ) 14% (a miss), r²SCAN-D4 17% (a miss), ωB97M(2) 27% (a miss), CCSD(T) 9.9% on 18. CCSD(T)'s leaves out 2 cases with a free Cu atom or opposed spins, withheld by a rule made after this check showed that such values can be far off.", "check_of_the_search": "Of 139 random reactions that were searched again, with 2.5 times the effort and other random starts, 0 of 263 species and 2 of 32 saddles came out over 4 kJ/mol lower. The largest fall in a barrier was 41 kJ/mol (13%). The reaction enthalpies moved by a mean of 0.1 kJ/mol (0.04%). That leaves out 1 whose repeat hadn't ended.", "products_less_reactants": {"enthalpy_at_298_K_kJ_per_mol": {"ωB97M-V": 94.4, "PBE0-D3(BJ)": 118.8, "r²SCAN-D4": 116.3, "ωB97M(2)": 95.3, "CCSD(T)": 90.0, "ωB97M-V in PySCF": 94.9}, "agreement": "The 6 values agree on its sign. They span 29 kJ/mol, or 31% of ωB97M-V's.", "its_parts_kJ_per_mol": {"ωB97M-V electronic energy": 105.4, "spin–orbit shift": 0.0, "PBE0-D3(BJ) zero-point energy": -17.1, "heating to 298 K": 6.0}, "PBE0-D3(BJ)_entropy_at_298_K_J_per_mol_K": 140, "ωB97M-V_Gibbs_energy_at_1_bar_kJ_per_mol": {"298 K": 53, "500 K": 25, "700 K": -3}, "D3(BJ)_dispersion's_part_of_PBE0's_value_kJ_per_mol": 5.6}, "the_broken_bond_in_PBE0-D3(BJ)": {"ligand": "PH3", "distances_Å": {"B–P": 1.911}, "bond_order": 0.98, "relaxed_force_constant_N_per_m": 179, "ligand's_intrinsic_charge_e": 0.6, "ligand's_Bader_charge_e": 0.08, "electronic_energy_to_part_the_unrelaxed_fragments_kJ_per_mol": 183, "their_relaxation_afterwards_kJ_per_mol": {"the rest": -46, "the ligand": -7}}, "ceilings_on_the_rate": {"method": "A rough ceiling, as no path was searched: the equilibrium constant, times the rate at which the two products would rejoin if every collision of hard spheres 5 Å across did so, and at most kT/h. A barrier to rejoining, a change of spin or the need to line up makes the real rate lower, perhaps by powers of ten. It's the forward rate alone, in the high-pressure limit, so a small molecule at a reactor's pressure can be far slower, and a surface far faster. The rates aren't checked against measurements, and an error of 10 kJ/mol changes one 8-fold at 300 °C. The methods share their entropies, whose error can be tenfold too, and isn't in the spread.", "200 °C": {"log10_of_the_rate_per_s": {"ωB97M-V": 7.0, "PBE0-D3(BJ)": 4.3, "r²SCAN-D4": 4.5, "ωB97M(2)": 6.9, "CCSD(T)": 7.4}, "spread_across_methods_in_powers_of_ten": 3.2, "in_ωB97M-V": {"set_by": "the products' parting", "ΔH_kJ_per_mol": 94, "log10_of_the_prefactor_of_exp(−ΔH/RT)_per_s": 17.3}}, "300 °C": {"log10_of_the_rate_per_s": {"ωB97M-V": 8.7, "PBE0-D3(BJ)": 6.5, "r²SCAN-D4": 6.7, "ωB97M(2)": 8.6, "CCSD(T)": 9.1}, "spread_across_methods_in_powers_of_ten": 2.6, "in_ωB97M-V": {"set_by": "the products' parting", "ΔH_kJ_per_mol": 93, "log10_of_the_prefactor_of_exp(−ΔH/RT)_per_s": 17.2}}, "400 °C": {"log10_of_the_rate_per_s": {"ωB97M-V": 9.9, "PBE0-D3(BJ)": 8.0, "r²SCAN-D4": 8.2, "ωB97M(2)": 9.9, "CCSD(T)": 10.3}, "spread_across_methods_in_powers_of_ten": 2.2, "in_ωB97M-V": {"set_by": "the products' parting", "ΔH_kJ_per_mol": 92, "log10_of_the_prefactor_of_exp(−ΔH/RT)_per_s": 17.1}}}, "species": [{"species": "BH3(PH3)", "name": "trihydrido(phosphine)boron", "formula": "H6BP", "spin": "singlet", "starts_relaxed": {"by the learned potential": 32, "by DFT, until clearly higher": 3}, "in_PBE0-D3(BJ)": {"bonds_to_the_centre": [{"ligand": "H", "count": 3, "distances_Å": {"B–H": 1.208}, "bond_order": 0.96, "relaxed_force_constant_N_per_m": 336, "ligand's_intrinsic_charge_e": 0.03}, {"ligand": "PH3", "count": 1, "distances_Å": {"B–P": 1.911}, "bond_order": 0.98, "relaxed_force_constant_N_per_m": 179, "ligand's_intrinsic_charge_e": 0.6}], "angles_degrees": {"H–B–H": [115], "H–B–P": [104]}, "centre's_charge_e": {"intrinsic": -0.69, "Bader": 1.67}, "dipole_moment_D": 3.94, "highest_filled_level_eV": -8.63, "orbital_gap_eV": 8.11, "zero_point_energy_kJ_per_mol": 148.6, "entropy_at_298_K_J_per_mol_K": 259, "strongest_harmonic_infrared_bands_[cm⁻¹,km/mol]": [[1014, 179], [1142, 13], [2454, 33], [2471, 35], [2544, 219]], "atoms_Å": "B 0.000 0.000 0.000; H 0.482 -0.530 -0.973; H -0.449 -0.767 0.819; H 0.664 0.896 0.464; P -1.547 0.888 -0.685; H -1.364 1.867 -1.680; H -2.540 0.106 -1.304; H -2.347 1.615 0.216"}}, {"species": "BH3", "name": "borane", "formula": "H3B", "spin": "singlet", "starts_relaxed": {"by the learned potential": 16, "by DFT, until clearly higher": 3}, "in_PBE0-D3(BJ)": {"bonds_to_the_centre": [{"ligand": "H", "count": 3, "distances_Å": {"B–H": 1.193}, "bond_order": 1.0, "relaxed_force_constant_N_per_m": 381, "ligand's_intrinsic_charge_e": 0.03}], "angles_degrees": {"H–B–H": [120]}, "centre's_charge_e": {"intrinsic": -0.08, "Bader": 1.89}, "dipole_moment_D": 0.0, "highest_filled_level_eV": -9.92, "orbital_gap_eV": 7.94, "zero_point_energy_kJ_per_mol": 68.6, "entropy_at_298_K_J_per_mol_K": 188, "strongest_harmonic_infrared_bands_[cm⁻¹,km/mol]": [[1148, 78], [1192, 23], [2695, 246]], "atoms_Å": "B 0.000 0.000 0.000; H 0.316 -0.720 -0.897; H -0.012 1.182 -0.160; H -0.305 -0.462 1.056"}}, {"species": "PH3", "name": "phosphine", "formula": "H3P", "smiles": "P", "spin": "singlet"}], "run_times": ["search over shapes, conformers and spins, with the learned potential OrbMol-v2, 3 runs (4 to 8 atoms): 8 to 21 s each on 4 vCPUs (AMD EPYC, Intel Xeon).", "PBE0-D3(BJ) relaxations and vibrations, in our DFT code, 3 runs (4 to 8 atoms): 7 to 33 s each on 4 vCPUs (AMD EPYC).", "single points in four functionals, with PBE0's charges and bond orders, in our DFT code, 3 runs (4 to 8 atoms): 8 to 40 s each on 4 vCPUs (AMD EPYC).", "CCSD(T) in a triple-zeta basis, and MP2 in a quadruple-zeta one, in our DFT code (8 atoms): 8 s on 8 vCPUs (AMD EPYC).", "CCSD(T) in a triple-zeta basis, and MP2 in a quadruple-zeta one, in our DFT code, 2 runs (4 atoms): 3 to 4 s each on 4 vCPUs (AMD EPYC).", "PBE0-D3(BJ) single points of the two unrelaxed fragments, in our DFT code (4 atoms): 8 s on 4 vCPUs (AMD EPYC)."]}